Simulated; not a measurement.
{"step": "cyclo[CH2CH2CH2CH2CH2CH]* → cyclo[CH2CH2CH2CH2CHCH]* + H*", "face": "tetragonal WSi₂(112)", "about": "Part of a network of reactions for the thermal atomic layer deposition of WSi2 on itself. The slab was cut from the crystal at rev-vdW-DF2's lattice (a = 3.226, c = 7.858 Å), and is 8.4 Å thick, with its lowest 57% of atoms held and Si outermost. In rev-vdW-DF2 it had the lowest surface energy of 19 endings of 9 low-index faces that aren't polar, each in its smallest cell, at chemical potentials midway between those of the film's equilibria with its two neighbouring solids. In rev-vdW-DF2's tests of this slab with Cl, CO and an adatom, a finer k-mesh than the energies' moved an energy of adsorption by up to 0.005 eV (0.3%), a wider cell (where the site was the same) by 0.04 eV (2.4%), and more held layers by 0.09 eV (5.5%), where the percentages are of those energies' mean size. Its outer atoms shift off their symmetric places, in patterns that lie within 0.02 eV a cell of one another. The film is taken to be this form of the crystal, though it may grow in another, or be amorphous.", "method": "Plane-wave PAW DFT in our DFT code. rev-vdW-DF2 made the structures and vibrations, from starts that learned potentials proposed, and r²SCAN+rVV10, optB88-vdW and RPBE are single points on those structures. optB88-vdW is close kin to rev-vdW-DF2, so their agreement shows little, and RPBE has no dispersion, so it binds large fragments too weakly. A star marks what is adsorbed. Each fragment is alone in its cell on a clean face, where a film that grows is crowded and rough. Energies are electronic, with no zero-point energy unless they say so. The slab is W24Si60, with its lowest 48 atoms held, in a cell of 1.24 nm² by 27.5 Å, with a dipole correction. Its k-mesh is 2×2 shifted for structures and 3×3 for energies, which are extrapolated from a Gaussian smearing of 0.2 eV. Each energy had a search for lower electronic states. rev-vdW-DF2's also tested for a magnet, and the other methods have spin only where it found one. Wavenumbers are with the slab held still, so by the reduced mass the stretch of a bond to one of its atoms is too low, by up to about half where that atom is much the lighter. Reactants and products are each at their lowest found, and apart, from runs that aren't among those timed here. Atoms count as bonded within 1.22 times the sum of their covalent radii plus 0.1 Å, and hollows of different stacking aren't told apart.", "search": "The learned potential PET-MAD began 18 scans and 40 guesses with the bonds half made, and refined the lowest, which it also tried at 24 other places. Another learned potential climbed from 32 copies of the lowest tops. DFT tried 4 of the lowest paths, and a lower one may exist. Moves between sites and conformers are taken to be faster than the step. One calculator jumped between all these structures, which is the likely cause of any warning on its trajectory's energy.", "known_errors": ["Against 15 barriers of small molecules on Ru, Rh, Ir and NiAl, derived from measurements (three are those of functionals that match molecular beams, one of them RPBE), the mean absolute error was 0.41 eV (46% of the mean size) in rev-vdW-DF2, 0.50 (55%) in r²SCAN+rVV10, 0.35 (39%) in optB88-vdW and 0.16 (18%) in RPBE. On average rev-vdW-DF2 put the 7 from the gas 0.56 eV (77%) too low, the 5 splittings on the surface 0.29 eV (31%) too low and the 3 recombinations 0.28 eV (22%) too high. In rev-vdW-DF2, 29 differences between them of over 0.2 eV (0.87 on average) were 58% off, and 86% had the right sign. So rev-vdW-DF2 missed our pass mark (0.2 eV and 25%, with differences under 50% off and 85% right in sign). RPBE met it. Trends between faces are barely tested. No measured case had a halogen, a precursor or a large ligand, or was on Mo or a silicide.", "A random 162 steps were searched again on PET-MAD alone, about three times as hard and from another seed. In rev-vdW-DF2 its top was over 0.1 eV lower (about 14% of a typical barrier) in 24, and that much higher in 11. Only 10 of the lower ones were converged saddles that lead to the products, and those were at most 0.5 eV lower.", "As a test of the program alone, VASP made r²SCAN+rVV10 single points on the same structures for 1099 steps of smaller fragments without spin. Its barriers differed from our DFT code's by a mean 0.004 eV (0.6% of their mean size), and by at most 0.03."], "outcome": "The top is a saddle that was converged on DFT's forces, with a negative curvature along its mode. DFT relaxations from its two sides gave the structures before and after it. Those could stop at 0.05 eV/Å, so either may be a shelf and no true minimum.", "top_above_the_reactants_eV": {"rev-vdW-DF2": 1.71, "r²SCAN+rVV10": 1.76, "optB88-vdW": 1.75, "RPBE": 1.79, "range": "0.08 eV, 5% of their mean size (0.05 eV without RPBE)"}, "reaction_energy_eV": {"rev-vdW-DF2": 0.23, "r²SCAN+rVV10": 0.13, "optB88-vdW": 0.26, "RPBE": 0.28, "range": "0.15 eV, 67% of their mean size (0.13 eV without RPBE)", "signs": "agree"}, "rates": {"about": "By transition-state theory, at kT/h over the highest in free energy of the top and the two sides, with no tunnelling, diffusion or count of equivalent paths. Where two fragments meet, a constant is per site, and is to be multiplied by both coverages. The adsorbate's atoms vibrate harmonically on a rigid slab, with imaginary modes and those under 50 cm⁻¹ raised to that, which understates the entropy of what is loosely bound.", "°C": [200, 300, 400], "forward": {"rev-vdW-DF2_zero_point_change_to_the_top_eV": -0.18, "rev-vdW-DF2_prefactor_over_the_top_at_300_°C_per_s": "5.8e+12", "log10_rate_constant_per_s": {"rev-vdW-DF2": [-3.6, -0.6, 1.4], "r²SCAN+rVV10": [-4.1, -1.1, 1.0], "optB88-vdW": [-4.0, -1.0, 1.1], "RPBE": [-4.4, -1.4, 0.8], "range": [0.8, 0.8, 0.6], "range_without_RPBE": [0.5, 0.5, 0.4]}}, "backward": {"rev-vdW-DF2_zero_point_change_to_the_top_eV": -0.08, "rev-vdW-DF2_prefactor_over_the_top_at_300_°C_per_s": "2.2e+13", "log10_rate_constant_per_s": {"rev-vdW-DF2": [-1.7, 1.0, 2.9], "r²SCAN+rVV10": [-3.3, -0.4, 1.7], "optB88-vdW": [-1.8, 0.9, 2.8], "RPBE": [-2.0, 0.8, 2.7], "range": [1.6, 1.4, 1.2], "range_without_RPBE": [1.6, 1.4, 1.2]}}}, "in_rev-vdW-DF2": {"apart": {"cyclo[CH2CH2CH2CH2CH2CH]*": "C to 1 Si", "cyclo[CH2CH2CH2CH2CHCH]*": "C to 1 Si (×2)", "H*": "H to 1 Si"}, "along_the_path": {"before": {"eV_against_the_top_on_the_structures_mesh": -1.69, "parting_C15–H16_Å": 1.1, "bonded": "C to 1 Si"}, "top": {"eV_against_the_top_on_the_structures_mesh": 0.0, "parting_C15–H16_Å": 2.02, "bonded": "C to 1 Si; H to 1 W"}, "after": {"eV_against_the_top_on_the_structures_mesh": -0.19, "parting_C15–H16_Å": 2.79, "bonded": "H to 1 W"}}, "at_the_top": {"bonds_to_the_slab_Å": {"C1–Si(s)": [2.08], "H16–W(s)": [1.77]}, "own_bonds_Å": {"C1–C3": 1.54, "C3–C6": 1.53, "C6–C9": 1.53, "C9–C12": 1.54, "C1–C15": 1.43, "C12–C15": 1.49}, "bader_charge_e": -0.54, "bader_charges_e": {"C1": -0.42, "C3": 0.04, "C6": 0.04, "C9": 0.05, "C12": 0.03, "C15": -0.04}, "work_function_eV": {"clean": 4.63, "with_it": 3.97}, "d_band_centre_of_the_bonded_atoms_when_clean_eV": -0.31, "moment_of_the_cell_μB": 0.42, "largest_move_of_a_slab_atom_Å": 0.12, "wavenumbers_cm-1": "56i 53 58 111 135 164 269 300 354 445 462 516 616 644 657 785 797 849 871 888 943 998 1015 1043 1066 1096 1126 1159 1213 1250 1284 1295 1303 1331 1351 1388 1404 1418 1437 1443 1607 2802 2890 2911 2927 2949 2952 2966 2974 2980 3075", "structure_Å": "C1 0.00 0.00 2.15; H2 0.77 -0.78 2.21; C3 -1.33 -0.44 2.78; H4 -1.82 -1.21 2.15; H5 -1.08 -0.93 3.74; C6 -2.30 0.72 3.04; H7 -3.13 0.36 3.66; H8 -2.75 1.04 2.08; C9 -1.61 1.91 3.69; H10 -2.32 2.74 3.83; H11 -1.22 1.64 4.68; C12 -0.44 2.40 2.81; H13 0.10 3.24 3.27; H14 -0.87 2.80 1.86; C15 0.50 1.29 2.49; H16 1.09 1.75 0.61; H17 1.57 1.45 2.58; Si(s) -0.12 0.10 0.08; W(s) 1.28 1.89 -1.15"}}, "run_times": ["a search for a fragment's poses with the learned potential PET-MAD (101 atoms): 561 s on 16 vCPUs (AMD EPYC).", "a search for a step's saddles with the learned potential PET-MAD (101 atoms): 998 s on 16 vCPUs (AMD EPYC).", "rev-vdW-DF2 search for a saddle and its ends in our DFT code, with the learned potential PET-MAD choosing the steps (101 atoms): 2,760 s on 16 vCPUs (Intel Xeon).", "rev-vdW-DF2 relaxation of a slab in our DFT code (84 atoms): 26 s on 16 vCPUs (AMD EPYC).", "rev-vdW-DF2 single point on a slab in our DFT code, with a search for lower electronic states, 3 runs (84 to 101 atoms): 15 to 1,262 s each on 16 vCPUs (AMD EPYC, Intel Xeon).", "r²SCAN+rVV10 single point on a slab in our DFT code, with a search for lower electronic states (84 atoms): 90 s on 16 vCPUs (AMD EPYC).", "optB88-vdW single point on a slab in our DFT code, with a search for lower electronic states (84 atoms): 30 s on 16 vCPUs (AMD EPYC).", "RPBE single point on a slab in our DFT code, with a search for lower electronic states (84 atoms): 39 s on 16 vCPUs (Intel Xeon).", "searches for saddles and their ends with a learned potential, and not DFT (101 atoms): 16 s on one shared H100.", "r²SCAN+rVV10 single point on a slab in our DFT code, with a search for lower electronic states (101 atoms): 558 s on 32 vCPUs (Intel Xeon).", "optB88-vdW single point on a slab in our DFT code, with a search for lower electronic states (101 atoms): 265 s on 32 vCPUs (Intel Xeon).", "RPBE single point on a slab in our DFT code, with a search for lower electronic states (101 atoms): 931 s on 32 vCPUs (Intel Xeon).", "rev-vdW-DF2 force constants of an adsorbate by finite differences in our DFT code, 3 runs (101 atoms): 367 to 580 s each on 16 vCPUs (AMD EPYC)."]}